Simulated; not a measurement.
{"formula": "Mn3Zn", "space_group": "P4/mmm", "property": "plasma frequency and Fermi velocity", "method": {"name": "r²SCAN", "program": "The DFT code and BoltzTraP2 26.3.1", "known_error": "In our tests on 28 metals, its plasma frequencies missed the measured ones by 13% in the median and were mostly too high, most of all in the magnets Fe and FeSn, at 1.7 and 2.6 times the measured."}, "notes": ["BoltzTraP2 interpolated the bands from 312 irreducible k-points. The sums over the Fermi surface are at 300 K, without spin–orbit coupling. The plasma frequency is Drude's, unscreened. All electrons are taken to have one mean free path λ, which isn't calculated. Correlations that make electrons heavier are left out.", "These are the figures of the magnetic order that is given, and can change much with that order.", "The remaining notes are on the crystal's structure and ground state.", "A non-collinear magnetic order, of which none was calculated, may be lower.", "r²SCAN can give a metal moments that are too large, or that the real one lacks, and can choose the wrong order.", "r²SCAN's large moments on Mn made several metals' volumes over 5% too large in our tests."], "caution": "The crystal's structure or ground state is in some doubt; see the notes after the results.", "structure": {"cell": {"a": 3.094, "c": 6.058}, "sites": [["Mn", "1a", 0, 0, 0], ["Mn", "2h", 0.5, 0.5, 0.2509], ["Zn", "1b", 0, 0, 0.5]], "relaxed_in": "r²SCAN", "starting_structure": "a calculated one from the Alexandria database"}, "values": {"plasma_frequency_eV": 4.8, "rms_fermi_velocity_1e5_m_per_s": 4.85, "resistivity_times_mean_free_path_1e-16_ohm_m2": 10.8, "lowest_plasma_frequency_eV": 4.1, "highest_plasma_frequency_eV": 5.12, "resistivity_times_mean_free_path_along_best_axis_1e-16_ohm_m2": 9.64, "resistivity_times_mean_free_path_along_worst_axis_1e-16_ohm_m2": 14.3, "spin_polarisation_of_current_percent": 18}, "ground_state": {"method": "r²SCAN", "program": "dft", "energy_above_hull_meV_per_atom": 5, "magnetic_order": "ferrimagnetic"}, "notes_on_the_results": {"notes": ["The plasma frequency is 5.12 eV in the ab plane and 4.10 along c, with a root mean square of 4.80.", "The resistivity times λ is 9.64 × 10⁻¹⁶ Ω m² in the ab plane and 14.3 along c, with a harmonic mean of 10.8.", "The mean plasma frequency is 3.69 eV for the majority spin and 3.08 eV for the minority spin, which add in squares. In these sums the two spins have 0.27 and 0.27 states per eV and atom, with root-mean-square velocities of 5.29 and 4.38 × 10⁵ m/s. With one relaxation time, the current's spin polarisation is 18%, in favour of the majority spin.", "The remaining notes are on the crystal's structure and ground state.", "The crystal's relaxation moved far from the starting structure.", "The crystal's relaxation began in space group Pmmm with 4 atoms in the primitive cell, and ended within 0.03 Å of the higher symmetry of space group P4/mmm."]}, "run_times": {"this_property": ["r²SCAN single point with band energies, 3 runs (4 atoms, 3,584 k-points, spin-polarised): from 12 s (bands at 126 k-points) to 18 s (bands at 312 k-points) on 16 vCPUs (Intel Xeon), summing to 43 s.", "BoltzTraP2, band interpolation and Boltzmann transport, 2 runs (4 atoms, 7 bands): 14 s (126 irreducible k-points) and 15 s (312 irreducible k-points) on 4 vCPUs (Intel Xeon).", "Together these used 13 vCPU-minutes."]}}